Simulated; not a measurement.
{"formula": "NiTa2O6", "space_group": "P4_2/mnm", "property": "sound speeds, the Debye temperature, and rough estimates of the thermal conductivity", "method": {"name": "Christoffel's equation for sound, starting from the crystal as relaxed in PBE", "program": "dft", "run_in": "PBE", "by_quantity": ["Debye temperature, longitudinal speed of sound, transverse speed of sound: PBE, from the elastic constants"], "in_general": "The elastic constants, from strained cells in the ground state's own method, give the speeds and the Debye temperature. Cahill's model gives the conductivity of a glass, and Slack's formula a rough one for the crystal, with no scattering calculated and the anharmonicity guessed from Poisson's ratio. In our test on 51 measured crystals, with r²SCAN's elastic constants, Slack's was typically off by a factor of 2.6, either way. The ground state's own program gives the stresses. Our own scripts fit the elastic constants to them, and apply the published formulas."}, "structure": {"cell": {"a": 4.783, "c": 9.107}, "sites": [["Ni", "2a", 0, 0, 0], ["Ta", "4e", 0, 0, 0.3306], ["O", "4f", 0.3099, 0.3099, 0], ["O", "8j", 0.2968, 0.2968, 0.326]], "relaxed_in": "PBE", "starting_structure": "a measured one from the Crystallography Open Database"}, "values": {"longitudinal_sound_speed_of_a_polycrystal_in_km/s": 6.0, "shear_sound_speed_of_a_polycrystal_in_km/s": 3.21, "Debye_mean_of_the_sound_speeds_in_km/s": 3.52, "highest_sound_speed_in_any_direction_in_km/s": 6.64, "lowest_sound_speed_in_any_direction_in_km/s": 2.3, "acoustic_impedance_of_a_polycrystal_in_MRayl": 49.4, "Debye_temperature_from_the_elastic_constants_in_K": 463, "least_lattice_thermal_conductivity_at_300_K_by_Cahill's_model_in_W/(m_K)": 1.14, "lattice_thermal_conductivity_at_300_K_by_Slack's_formula_in_W/(m_K)": 6.2}, "notes_on_the_results": {"notes": ["Sound, from the elastic constants by the DFT code's PBE: in a polycrystal 6.00 km/s lengthwise and 3.21 in shear, from a bulk modulus of 183 GPa, a shear modulus of 84.9 GPa and a density of 8.24 g/cm³. Its acoustic impedance is 49.4 MRayl.", "The three waves' speeds in km/s are 5.35, 4.56 and 3.12 along a; 6.53, 3.12 and 3.12 along c. Over all directions they range from 2.30 to 6.64.", "Debye temperature: 463 K, from a mean speed of 3.52 km/s, which is over the single crystal's directions and weights the slowest waves most.", "Cahill's model gives 1.14 W/(m K) at 300 K for the conductivity that its lattice would have as a glass, which is roughly the least that it could have.", "Slack's formula gives 6.2 W/(m K) at 300 K, for 18 atoms in the primitive cell and a Grüneisen parameter of 1.77, which is only guessed from Poisson's ratio, 0.30. No scattering of phonons was calculated."]}, "run_times": {"this_calculation": ["PBE relaxation in a fixed cell for the elastic constants, 7 runs (36 atoms, 54 k-points, spin-polarised): from 53 s (4 steps) to 6.2 min (12 steps) on 16 vCPUs, summing to 25 min."]}}